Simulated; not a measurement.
{"series": "Ce on C's site in diamond, at each charge, as a scatterer of heat", "what_changes": "the charge", "about": "These values are gathered from the members' own records, and the series may have further members that aren't given here. A pair of members is compared in the methods that have both. The methods disagree on it if two put it in opposite orders, each by more than any stated margin, and it's otherwise too close to tell if one is within that margin. Signs are counted likewise. A percentage is null where the mean size is within the margin. Agreement between methods doesn't show that they're right.", "quantities": [{"quantity": "the thermal resistivity that 1e20 defects per cm³ add at 300 K, in m K/kW", "methods_and_checks": ["Each value is from VASP's force constants in that method, our T-matrix for one defect, and phono3py's Boltzmann equation, with our own sum over the three lowest branches. HSE06 and PBEsol take part of their force constants from r²SCAN, so the three aren't independent. Scattering by free carriers is left out, and for dopants that give them the measured added resistivity is typically four times r²SCAN's. For other impurities r²SCAN's is typically off by a factor of 1.6, either way. Both missed our pass mark of 1.5. Defects nearly always lower the conductivity, so the tally of signs says little here."], "members": [{"member": "a charge of +2", "r²SCAN": 2.34, "HSE06": 2.17, "PBEsol": 2.31}, {"member": "a charge of 0", "r²SCAN": 2.15, "HSE06": 2.01, "PBEsol": 2.11}], "agreement": {"all methods": {"on_each_member's_sign": {"agree": 2, "disagree": 0}, "on_each_pair's_order": {"agree": 1, "disagree": 0}}, "HSE06 against r²SCAN": {"on_each_member's_sign": {"agree": 2, "disagree": 0}, "on_each_pair's_order": {"agree": 1, "disagree": 0}, "mean_difference": -0.155, "mean_absolute_difference_as_percent_of_the_mean_size": 6.9, "mean_absolute_difference_in_changes_between_members_as_percent_of_their_mean_size": 15.8}, "PBEsol against r²SCAN": {"on_each_member's_sign": {"agree": 2, "disagree": 0}, "on_each_pair's_order": {"agree": 1, "disagree": 0}, "mean_difference": -0.035, "mean_absolute_difference_as_percent_of_the_mean_size": 1.6, "mean_absolute_difference_in_changes_between_members_as_percent_of_their_mean_size": 5.3}}}, {"quantity": "the fall in the conductivity, as a mean over directions, at 300 K with 1e20 defects per cm³, in per cent", "methods_and_checks": ["Each value is from VASP's force constants in that method, our T-matrix for one defect, and phono3py's Boltzmann equation, with our own sum over the three lowest branches. HSE06 and PBEsol take part of their force constants from r²SCAN, so the three aren't independent. Scattering by free carriers is left out, and for dopants that give them the measured added resistivity is typically four times r²SCAN's. For other impurities r²SCAN's is typically off by a factor of 1.6, either way. Both missed our pass mark of 1.5. Defects nearly always lower the conductivity, so the tally of signs says little here."], "members": [{"member": "a charge of +2", "r²SCAN": 84.1, "HSE06": 84.5, "PBEsol": 83.7}, {"member": "a charge of 0", "r²SCAN": 82.9, "HSE06": 83.5, "PBEsol": 82.4}], "agreement": {"margin": 1.0, "all methods": {"on_each_member's_sign": {"agree": 2, "disagree": 0}, "on_each_pair's_order": {"agree": 0, "disagree": 0, "too_close_to_tell": 1}}, "HSE06 against r²SCAN": {"on_each_member's_sign": {"agree": 2, "disagree": 0}, "on_each_pair's_order": {"agree": 0, "disagree": 0, "too_close_to_tell": 1}, "mean_difference": 0.5, "mean_absolute_difference_as_percent_of_the_mean_size": 0.6, "mean_absolute_difference_in_changes_between_members_as_percent_of_their_mean_size": 16.7}, "PBEsol against r²SCAN": {"on_each_member's_sign": {"agree": 2, "disagree": 0}, "on_each_pair's_order": {"agree": 1, "disagree": 0}, "mean_difference": -0.45, "mean_absolute_difference_as_percent_of_the_mean_size": 0.5, "mean_absolute_difference_in_changes_between_members_as_percent_of_their_mean_size": 8.3}}}, {"quantity": "the guest's mean stiffness against being moved alone, as a change in per cent from that of the atom that it replaces", "methods_and_checks": ["Each value is from VASP's force constants in that method, our T-matrix for one defect, and phono3py's Boltzmann equation, with our own sum over the three lowest branches. HSE06 and PBEsol take part of their force constants from r²SCAN, so the three aren't independent. Scattering by free carriers is left out, and for dopants that give them the measured added resistivity is typically four times r²SCAN's. For other impurities r²SCAN's is typically off by a factor of 1.6, either way. Both missed our pass mark of 1.5."], "members": [{"member": "a charge of +2", "r²SCAN": 3.0, "HSE06": 3.0, "PBEsol": -2.0}, {"member": "a charge of 0", "r²SCAN": -27.0, "HSE06": -28.0, "PBEsol": -29.0}], "agreement": {"margin": 2.0, "all methods": {"on_each_member's_sign": {"agree": 1, "disagree": 0, "too_close_to_tell": 1}, "on_each_pair's_order": {"agree": 1, "disagree": 0}}, "HSE06 against r²SCAN": {"on_each_member's_sign": {"agree": 2, "disagree": 0}, "on_each_pair's_order": {"agree": 1, "disagree": 0}, "mean_difference": -0.5, "mean_absolute_difference_as_percent_of_the_mean_size": 3.3, "mean_absolute_difference_in_changes_between_members_as_percent_of_their_mean_size": 3.3}, "PBEsol against r²SCAN": {"on_each_member's_sign": {"agree": 1, "disagree": 0, "too_close_to_tell": 1}, "on_each_pair's_order": {"agree": 1, "disagree": 0}, "mean_difference": -3.5, "mean_absolute_difference_as_percent_of_the_mean_size": 23.3, "mean_absolute_difference_in_changes_between_members_as_percent_of_their_mean_size": 10.0}}}]}